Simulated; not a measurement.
{"formula": "Co3Ga4", "space_group": "R-3m", "property": "orbital make-up of the electronic states", "method": {"name": "r²SCAN, with Löwdin's projections of the states", "program": "our DFT code", "known_error": "In our tests on 61 crystals, our DFT code and VASP agreed within 0.05 eV on a centre and 1 point on a share nine times in ten, but another choice of orbitals often changes a share by 10 to 60% of itself, and typically moves a centre by 0.1 eV, or by 0.3 for an early metal's d and 0.7 for a metal's p."}, "notes": ["Our DFT code projects the states on free atoms' orbitals, made orthogonal by Löwdin's method, and our own script averages over energy, so counts and shares are approximate.", "A shell's centre is the mean energy of the middle 80% of its filled states, over all its element's atoms, and its marks are the means around their 10% and 90% points. Its count includes its share of the bonds, so a formally empty shell has one too.", "Energies are from the Fermi level, and states are counted down to −12 eV, or −17 for Ga 4s and Ga 4p. A shell may have gaps between its marks, so its centre is a mean and needn't be a level. Weight in a distant band can pull a mark far out, and the centre too.", "Densities of states are of both spins, and are converged to about 5%, except beside narrow peaks and in dips. Those at the Fermi level are averaged over about 0.1 eV, so beside a steep edge they take in its tail.", "The rest of the states lies in shells that aren't named, such as most elements' outer s, or in no orbital, as between the atoms. Most metals' empty p shells aren't projected on, so their neighbours' counts and shares take in part of that weight.", "The remaining notes are on the crystal's structure and ground state.", "r²SCAN puts the magnetic metals Cr, Fe and Co too low in energy beside many of their compounds, so one that has been made can seem unstable, most of all where that element is among its competing phases."], "caution": "The crystal's structure or ground state is in some doubt; see the notes after the results.", "values": {"filled_shells": {"Co 3d": {"electrons_per_atom": 8.0, "centre_eV": -1.64, "lower_mark_eV": -3.6, "upper_mark_eV": -0.5}, "Ga 4s": {"electrons_per_atom": 1.1, "centre_eV": -7.18, "lower_mark_eV": -10.4, "upper_mark_eV": -3.6}, "Ga 4p": {"electrons_per_atom": 2.2, "centre_eV": -4.15, "lower_mark_eV": -8.9, "upper_mark_eV": -1.1}}, "states_at_the_fermi_level_per_eV_per_atom": 0.62, "mean_states_per_eV_per_atom_in_ranges_from_the_fermi_level": {"−1.5 to 0 eV": 1.3, "−0.3 to 0 eV": 0.66, "0 to 0.3 eV": 0.53, "0 to 1.5 eV": 0.39}, "shares_at_the_fermi_level_percent": {"Co 3d": 75, "Ga 4p": 18, "Ga 4s": 2, "the rest": 5}, "states_at_the_fermi_level_per_eV_per_atom_of_its_element": {"Co 3d": 1.09, "Ga 4s": 0.027, "Ga 4p": 0.19}}, "structure": {"cell": {"a": 4.016, "c": 19.319}, "sites": [["Co", "3a", 0, 0, 0], ["Co", "6c", 0, 0, 0.2544], ["Ga", "6c", 0, 0, 0.1292], ["Ga", "6c", 0, 0, 0.3811]], "relaxed_in": "r²SCAN", "starting_structure": "a calculated one from the Alexandria database"}, "ground_state": {"method": "r²SCAN", "program": "our DFT code", "energy_above_hull_meV_per_atom": 34, "magnetic_order": "antiferromagnetic"}, "notes_on_the_results": {"notes": ["Within 1.5 eV of the Fermi level the density of states, per eV and atom and averaged over about 0.1 eV, is highest (1.88) at −0.90 eV. It stays above half of that from −2.12 to −0.43 eV, which reaches beyond those 1.5 eV. Within 1.5 eV of the Fermi level it is lowest (0.22) at +0.70 eV.", "The remaining notes are on the crystal's structure and ground state.", "DFT often gives a metal weak moments that the real one lacks, so this one's may not be real.", "In its magnetic order, a distortion shifts atoms by up to 0.01 Å, which is averaged out in the structure that is given."]}, "run_times": {"this_property": ["Our DFT code, r²SCAN single point with density of states (14 atoms, 324 k-points, 1,600-point k-mesh for the density of states, spin-polarised): 99 s on 16 vCPUs (AMD EPYC)."]}}